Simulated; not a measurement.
{"step": "SiFI* → SiI* + F*", "face": "PtSi(011)", "about": "Part of a network of reactions for the thermal atomic layer deposition of PtSi on itself. The slab was cut from the crystal at rev-vdW-DF2's lattice (a = 5.657, b = 3.626, c = 5.967 Å), and is 8.2 Å thick, with its lowest 50% of atoms held and Si outermost. In rev-vdW-DF2 it had the lowest surface energy of 37 endings of 9 low-index faces that aren't polar, each in its smallest cell, at chemical potentials midway between those of the film's equilibria with its two neighbouring solids. In rev-vdW-DF2's tests of this slab with Cl, CO and an adatom, a finer k-mesh than the energies' moved an energy of adsorption by up to 0.02 eV (1.4%), and more held layers by 0.11 eV (9.7%), where the percentages are of those energies' mean size.", "method": "Plane-wave PAW DFT in our DFT code. rev-vdW-DF2 made the structures and vibrations, from starts that learned potentials proposed, and r²SCAN+rVV10, optB88-vdW and RPBE are single points on those structures. optB88-vdW is close kin to rev-vdW-DF2, so their agreement shows little, and RPBE has no dispersion, so it binds large fragments too weakly. A star marks what is adsorbed. Each fragment is alone in its cell on a clean face, where a film that grows is crowded and rough. Energies are electronic, with no zero-point energy unless they say so. The slab is Pt48Si48, with its lowest 48 atoms held, in a cell of 1.58 nm² by 25 Å, with a dipole correction. Its k-mesh is 2×2 shifted for structures and 2×2 shifted for energies, which are extrapolated from a Gaussian smearing of 0.2 eV. Each energy had a search for lower electronic states. rev-vdW-DF2's also tested for a magnet, and the other methods have spin only where it found one. Wavenumbers are with the slab held still, so by the reduced mass the stretch of a bond to one of its atoms is too low, by up to about half where that atom is much the lighter. Reactants and products are each at their lowest found, and apart, from runs that aren't among those timed here. Atoms count as bonded within 1.22 times the sum of their covalent radii plus 0.1 Å, and hollows of different stacking aren't told apart.", "search": "The learned potential PET-MAD began 18 scans and 40 guesses with the bonds half made, and refined the lowest, which it also tried at 24 other places. Another learned potential climbed from 32 copies of the lowest tops. DFT tried 4 of the lowest paths, and a lower one may exist. Moves between sites and conformers are taken to be faster than the step. One calculator jumped between all these structures, which is the likely cause of any warning on its trajectory's energy.", "known_errors": ["Against 15 barriers of small molecules on Ru, Rh, Ir and NiAl, derived from measurements (three are those of functionals that match molecular beams, one of them RPBE), the mean absolute error was 0.41 eV (46% of the mean size) in rev-vdW-DF2, 0.50 (55%) in r²SCAN+rVV10, 0.35 (39%) in optB88-vdW and 0.16 (18%) in RPBE. On average rev-vdW-DF2 put the 7 from the gas 0.56 eV (77%) too low, the 5 splittings on the surface 0.29 eV (31%) too low and the 3 recombinations 0.28 eV (22%) too high. In rev-vdW-DF2, 29 differences between them of over 0.2 eV (0.87 on average) were 58% off, and 86% had the right sign. So rev-vdW-DF2 missed our pass mark (0.2 eV and 25%, with differences under 50% off and 85% right in sign). RPBE met it. Trends between faces are barely tested. No measured case had a halogen, a precursor or a large ligand, or was on Mo or a silicide.", "A random 162 steps were searched again on PET-MAD alone, about three times as hard and from another seed. In rev-vdW-DF2 its top was over 0.1 eV lower (about 14% of a typical barrier) in 24, and that much higher in 11. Only 10 of the lower ones were converged saddles that lead to the products, and those were at most 0.5 eV lower.", "As a test of the program alone, VASP made r²SCAN+rVV10 single points on the same structures for 1099 steps of smaller fragments without spin. Its barriers differed from our DFT code's by a mean 0.004 eV (0.6% of their mean size), and by at most 0.03."], "outcome": "The top is a saddle that was converged on DFT's forces, with a negative curvature along its mode. DFT relaxations from its two sides gave the structures before and after it. Those could stop at 0.05 eV/Å, so either may be a shelf and no true minimum.", "top_above_the_reactants_eV": {"rev-vdW-DF2": 0.58, "r²SCAN+rVV10": 0.58, "optB88-vdW": 0.63, "RPBE": 0.7, "range": "0.12 eV, 19% of their mean size (0.05 eV without RPBE)"}, "reaction_energy_eV": {"rev-vdW-DF2": -0.48, "r²SCAN+rVV10": -0.6, "optB88-vdW": -0.43, "RPBE": -0.52, "range": "0.17 eV, 33% of their mean size (0.17 eV without RPBE)", "signs": "agree"}, "rates": {"about": "By transition-state theory, at kT/h over the highest in free energy of the top and the two sides, with no tunnelling, diffusion or count of equivalent paths. Where two fragments meet, a constant is per site, and is to be multiplied by both coverages. The adsorbate's atoms vibrate harmonically on a rigid slab, with imaginary modes and those under 50 cm⁻¹ raised to that, which understates the entropy of what is loosely bound.", "°C": [200, 300, 400], "forward": {"rev-vdW-DF2_zero_point_change_to_the_top_eV": -0.02, "rev-vdW-DF2_prefactor_over_the_top_at_300_°C_per_s": "1.6e+12", "log10_rate_constant_per_s": {"rev-vdW-DF2": [6.2, 7.3, 8.0], "r²SCAN+rVV10": [6.2, 7.3, 8.0], "optB88-vdW": [5.7, 6.8, 7.6], "RPBE": [4.9, 6.2, 7.1], "range": [1.3, 1.1, 0.9], "range_without_RPBE": [0.5, 0.5, 0.4]}}, "backward": {"rev-vdW-DF2_zero_point_change_to_the_top_eV": -0.01, "rev-vdW-DF2_prefactor_over_the_top_at_300_°C_per_s": "2.0e+12", "log10_rate_constant_per_s": {"rev-vdW-DF2": [1.2, 3.1, 4.5], "r²SCAN+rVV10": [-0.1, 2.1, 3.6], "optB88-vdW": [1.1, 3.1, 4.5], "RPBE": [-0.6, 1.7, 3.3], "range": [1.8, 1.4, 1.2], "range_without_RPBE": [1.3, 1.0, 0.9]}}}, "in_rev-vdW-DF2": {"apart": {"SiFI*": "Si to 2 Pt and 1 Si", "F*": "F to 1 Si", "SiI*": "Si to 2 Pt and 1 Si"}, "along_the_path": {"before": {"eV_against_the_top_on_the_structures_mesh": -0.38, "parting_F1–Si2_Å": 1.61, "bonded": "Si to 2 Pt; I to 1 Si"}, "top": {"eV_against_the_top_on_the_structures_mesh": 0.0, "parting_F1–Si2_Å": 1.87, "bonded": "F to 1 Si; Si to 2 Pt"}, "after": {"eV_against_the_top_on_the_structures_mesh": -0.93, "parting_F1–Si2_Å": 4.12, "bonded": "F to 1 Si; Si to 3 Pt and 2 Si"}}, "at_the_top": {"bonds_to_the_slab_Å": {"F1–Si(s)": [1.89], "Si2–Pt(s)": [2.37, 2.37]}, "own_bonds_Å": {"F1–Si2": 1.87, "Si2–I3": 2.46}, "bader_charge_e": 0.2, "bader_charges_e": {"F1": -0.9, "Si2": 1.5, "I3": -0.4}, "work_function_eV": {"clean": 5.07, "with_it": 4.93}, "d_band_centre_of_the_bonded_atoms_when_clean_eV": -3.4, "largest_move_of_a_slab_atom_Å": 0.28, "wavenumbers_cm-1": "7i 27 74 94 196 202 290 404 447", "structure_Å": "F1 0.00 0.00 1.35; Si2 1.71 0.60 0.89; I3 2.23 1.73 3.02; Si(s) -0.99 0.32 -0.23; Pt(s) 0.96 1.62 -1.11; Pt(s) 3.03 -0.55 -0.69"}}, "run_times": ["a search for a fragment's poses with the learned potential PET-MAD (99 atoms): 492 s on 16 vCPUs (AMD EPYC).", "a search for a step's saddles with the learned potential PET-MAD (99 atoms): 2,102 s on 16 vCPUs (Intel Xeon).", "rev-vdW-DF2 search for a saddle and its ends in our DFT code, with the learned potential PET-MAD choosing the steps, 2 runs (99 atoms): 1,148 to 1,646 s each on 16 vCPUs (AMD EPYC, Intel Xeon).", "rev-vdW-DF2 relaxation of a slab in our DFT code (96 atoms): 43 s on 16 vCPUs (AMD EPYC).", "rev-vdW-DF2 single point on a slab in our DFT code, with a search for lower electronic states, 3 runs (96 to 99 atoms): 25 to 295 s each on 16 vCPUs (AMD EPYC).", "r²SCAN+rVV10 single point on a slab in our DFT code, with a search for lower electronic states, 2 runs (96 to 99 atoms): 137 to 212 s each on 16 vCPUs (AMD EPYC, Intel Xeon).", "optB88-vdW single point on a slab in our DFT code, with a search for lower electronic states, 2 runs (96 to 99 atoms): 42 to 118 s each on 16 vCPUs (AMD EPYC, Intel Xeon).", "RPBE single point on a slab in our DFT code, with a search for lower electronic states, 2 runs (96 to 99 atoms): 25 to 30 s each on 16 vCPUs (AMD EPYC).", "searches for saddles and their ends with a learned potential, and not DFT (99 atoms): 20 s on one shared H100.", "rev-vdW-DF2 force constants of an adsorbate by finite differences in our DFT code (99 atoms): 652 s on 16 vCPUs (Intel Xeon)."]}